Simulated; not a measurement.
{"formula": "Y2HfPd9", "space_group": "P4/mmm", "property": "Bader charges", "method": {"name": "r²SCAN, with Bader's analysis of the density", "program": "our DFT code", "known_error": "In our tests on over 100 crystals, our DFT code's and VASP's mean charges of an element differed by 0.01 e in the median, and by about 0.3 e at most, in perchlorates, where our DFT code's match a calculation with all the electrons."}, "notes": ["Sites are numbered by element in the order of the structure's list, and are given only where an element's atoms differ by 0.05 e or more.", "A Bader charge is not an oxidation state: in a salt it's usually smaller, and in an alloy it also counts how the atoms share the space.", "Our own script averages the atoms' charges, and gives any maximum of the density on a bond between two like atoms of a non-metal or metalloid to those atoms.", "Electrons between the atoms, as in an electride, count as an atom's unless the density has a maximum there.", "The values leave out spin–orbit coupling."], "structure": {"cell": {"a": 4.055, "c": 12.175}, "sites": [["Y", "2g", 0, 0, 0.332], ["Hf", "1a", 0, 0, 0], ["Pd", "1c", 0.5, 0.5, 0], ["Pd", "2e", 0, 0.5, 0.5], ["Pd", "2h", 0.5, 0.5, 0.3289], ["Pd", "4i", 0, 0.5, 0.1573]], "relaxed_in": "r²SCAN", "starting_structure": "a calculated one from the Alexandria database"}, "values": {"mean_charges_e": {"Y": 1.73, "Hf": 1.85, "Pd": -0.59}, "charges_of_unlike_sites_e": {"Pd1": -0.53, "Pd2": -0.59, "Pd3": -0.61, "Pd4": -0.59}, "mean_basin_volumes_Å3": {"Y": 13.2, "Hf": 12.5, "Pd": 17.9}}, "ground_state": {"method": "r²SCAN", "program": "our DFT code", "energy_above_hull_meV_per_atom": 0, "magnetic_order": "none"}, "run_times": {"this_property": ["Our DFT code, r²SCAN single point with Bader charges (12 atoms, 432 k-points): 37 s on 4 vCPUs (AMD EPYC)."]}}